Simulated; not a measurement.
{"formula": "HgCdSe2", "space_group": "Cm", "property": "band gap", "method": {"name": "HSE06, without phonons or spin–orbit coupling, but for the values that name the coupling", "program": "dft"}, "notes": ["The change that spin–orbit coupling makes to the gap is from HSE06 made self-consistent with it.", "In our tests on 16 gaps under 4 eV, HSE06 with the coupling was 0.2 eV narrower than measured on average, and it can be 1 eV narrower in an ionic crystal."], "values": {"band_gap_eV": 0.64, "gap_type": "direct", "valence_top_at": "Γ", "conduction_bottom_at": "Γ", "least_direct_gap_eV": 0.64, "band_gap_with_spin_orbit_eV": 0.52, "least_direct_gap_with_spin_orbit_eV": 0.52}, "structure": {"cell": {"a": 14.368, "b": 4.334, "c": 7.486, "beta": 100.07}, "sites": [["Hg", "2a", 0, 0, 0], ["Hg", "2a", 0.2498, 0, 0.747], ["Cd", "2a", 0.5001, 0, 0.4979], ["Cd", "2a", 0.7504, 0, 0.2469], ["Se", "2a", 0.1885, 0, 0.0624], ["Se", "2a", 0.4379, 0, 0.8098], ["Se", "2a", 0.6865, 0, 0.5573], ["Se", "2a", 0.9371, 0, 0.3139]], "relaxed_in": "r²SCAN+rVV10", "starting_structure": "a calculated one from the Alexandria database"}, "ground_state": {"method": "r²SCAN+rVV10", "program": "dft", "energy_above_hull_meV_per_atom": 17, "band_gap_eV": 0.14, "band_gap_with_spin_orbit_eV": 0.0, "magnetic_order": "none"}, "notes_on_the_results": {"on_the_method": {"known_error": "In our tests on 27 semiconductors to which it gave under 1 eV, HSE06 missed the measured gap by 0.2 eV on average."}}, "run_times": {"this_property": ["HSE06 single point with band energies, 5 runs (8 atoms): from 28 s (36 k-points, bands at 1 k-point) to 70 s (36 k-points, bands at 5 k-points) on 16 vCPUs (AMD EPYC), summing to 4.0 min.", "HSE06 single point (8 atoms, 48 k-points): 26 s on 16 vCPUs (AMD EPYC).", "HSE06+SOC single point (8 atoms, 48 k-points): 3.3 min on 16 vCPUs (AMD EPYC).", "HSE06+SOC single point with band energies (8 atoms, 48 k-points, bands at 5 k-points): 3.8 min on 32 vCPUs (AMD EPYC).", "Together these used 4.1 vCPU-hours."]}}